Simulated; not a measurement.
{"formula": "TiS2", "space_group": "P-3m1", "property": "relaxed structure and ground state", "method": {"name": "vdW-DF2", "program": "VASP 6.6.1", "in_general": "The crystal is relaxed with density functional theory in VASP, a plane-wave PAW code, using vdW-DF2, a nonlocal van der Waals functional, with spin. DFT starts from a learned potential's guess (PET-MAD or PET-OMat) where that lies near the starting structure, and from the starting structure too where the guess goes far. A few collinear magnetic orders are tried wherever a moment survives, and the relaxation keeps the starting symmetry unless such an order lowers it. All this is at 0 K, for perfectly ordered crystals, without zero-point energy, spin–orbit coupling or a Hubbard U. VASP gives the energies, forces and stresses, and our own optimiser moves the atoms and the cell, with the stress corrected for the finite cutoff."}, "structure": {"cell": {"a": 3.521, "c": 5.968}, "sites": [["Ti", "1a", 0, 0, 0], ["S", "2d", "1/3", "2/3", 0.2372]], "relaxed_in": "vdW-DF2", "starting_structure": "a measured one from the Crystallography Open Database", "before_relaxation": {"space_group": "P-3m1", "cell": {"a": 3.412, "c": 5.695}, "sites": [["Ti", "1a", 0, 0, 0], ["S", "2d", "1/3", "2/3", 0.25]]}}, "values": {"volume_Å3_per_atom": 21.35, "density_g_per_cm3": 2.9, "formation_energy_eV_per_atom": -1.416, "band_gap_eV": 0.22, "least_direct_gap_eV": 0.49, "magnetic_order": "none"}, "measured": ["Measured at an unlisted temperature: a = 3.412 Å and c = 5.695 Å (Ehrlich, Zeitschrift für anorganische und allgemeine Chemie 260, 1, 1949; COD 1537865). The relaxed volume is 11.6% larger. In the measured cell, the relaxed fractional coordinates put every atom within 0.08 Å of its measured place."], "notes_on_the_results": {"notes": ["Relaxed TiS₂: space group P-3m1, 3 atoms in the primitive cell, 21.35 Å³ per atom, 2.90 g/cm³", "Neighbours: Ti has 6 S at 2.48 Å [TiS₆ octahedron]. S has 3 Ti at 2.48 Å. The shortest Ti–Ti distance is 3.52 Å.", "The strongest bonds, judged by their lengths, form layers, and the shortest contact between those is S–S at 3.74 Å.", "DFT ends in this structure both from the starting structure and from a learned potential's guess.", "Formation energy: −1.416 eV per atom, from hcp Ti (space group P6_3/mmc) and orthorhombic S₈ (space group Fddd).", "Magnetism: no moments survive from a start with parallel spins.", "Band gap (vdW-DF2): 0.22 eV, indirect, from Γ to L. The least direct gap is 0.49 eV, at Γ."]}, "run_times": {"this_calculation": ["VASP, vdW-DF2 single point, 4 runs (3 atoms): from 18 s (81 k-points, spin-polarised, light settings) to 28 s (576 k-points) on 16 vCPUs (Intel Xeon), summing to 92 s.", "The learned potential PET-OMat, finite-difference Hessian to precondition DFT's relaxation, 3 runs (3 atoms): 7 to 8 s each on 4 vCPUs (Intel Xeon), summing to 23 s.", "VASP, vdW-DF2 relaxation, 3 runs (3 atoms): from 64 s (375 k-points, 3 steps) to 1.7 min (196 k-points, 5 steps) on 16 vCPUs (AMD EPYC), summing to 3.9 min.", "VASP, vdW-DF2 single point with band energies (3 atoms, 375 k-points, bands at 279 k-points): 43 s on 16 vCPUs (AMD EPYC).", "Together these used 1.7 vCPU-hours."]}}